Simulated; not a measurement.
{"formula": "Ba8ZrTi7O24", "space_group": "I4mm", "property": "Raman spectrum", "method": {"name": "harmonic modes at Γ, from force constants, Born charges and Raman tensors by perturbation theory in r²SCAN, with Placzek's formula for a powder's areas at 532 nm and 300 K, off resonance", "program": "The DFT code, with our own scripts for the modes, their symmetries and their areas", "known_error": "In our tests on 40 insulators, half of 110 measured Raman lines were met within 1.4%, and nine in ten within 7%; none of those crystals had an imaginary mode at Γ."}, "notes": ["Strongest means of largest area. Widths aren't calculated, and a narrow line may stand taller.", "A mode whose frequency is imaginary or zero has no Raman strength.", "Only a few kinds of bond are examined in naming a mode's motion, so it may also stretch others.", "Polar modes are given at their transverse frequencies, with only the Raman area that is scattered within about 15 cm⁻¹ of those. Their longitudinal and oblique waves scatter at other frequencies, and are left out of the lines, the total and the shares.", "But for a few atoms, the crystal's cell is nearly 8 copies of a smaller one.", "The smaller cell's bands and phonon branches are folded into this one's zone, so a gap may be direct, or a state or mode lie at Γ, only by that folding.", "A negative frequency is an imaginary one.", "The remaining notes are on the crystal's structure and ground state.", "The gap in r²SCAN is typically 20 to 30% too narrow, by our tests."], "caution": "Some of these results are doubtful; see the notes after them.", "structure": {"cell": {"a": 8.01, "c": 16.438}, "sites": [["Ba", "8c", 0.2455, 0.2455, 0], ["Ba", "8c", 0.2481, 0.2481, 0.2528], ["Zr", "2a", 0, 0, 0.6266], ["Ti", "2a", 0, 0, 0.1312], ["Ti", "2a", 0, 0, 0.3795], ["Ti", "2a", 0, 0, 0.8773], ["Ti", "4b", 0, 0.5, 0.1321], ["Ti", "4b", 0, 0.5, 0.381], ["O", "2a", 0, 0, 0.2433], ["O", "2a", 0, 0, 0.4918], ["O", "2a", 0, 0, 0.7503], ["O", "2a", 0, 0, 0.9914], ["O", "4b", 0, 0.5, 0.2431], ["O", "4b", 0, 0.5, 0.4911], ["O", "8d", 0.2487, 0, 0.1222], ["O", "8d", 0.2489, 0, 0.3712], ["O", "8d", 0.2512, 0, 0.8719], ["O", "8d", 0.2592, 0, 0.6199]], "relaxed_in": "r²SCAN", "starting_structure": "an ordered model of a disordered alloy, made by putting other elements into a structure from the Materials Project or the Crystallography Open Database and relaxing it with the learned potential PET-OMat"}, "values": {"lines_allowed_by_symmetry": 78, "strongest_line_cm-1": null, "strongest_line_percent_of_area": null, "strongest_line_efficiency_1e-9_per_cm_per_sr": null, "total_efficiency_1e-9_per_cm_per_sr": null, "lines": [{"frequency_cm-1": -181, "symmetry": "E", "area_percent_of_strongest": null, "kinetic_energy_and_motion": "Ti 52%, O 48%; stretches Ti–O"}, {"frequency_cm-1": -166, "symmetry": "E", "area_percent_of_strongest": null, "kinetic_energy_and_motion": "Ti 68%, O 32%; stretches Ti–O"}, {"frequency_cm-1": -146, "symmetry": "E", "area_percent_of_strongest": null, "kinetic_energy_and_motion": "Ti 80%, O 20%; stretches Ti–O"}, {"frequency_cm-1": 99, "symmetry": "E", "area_percent_of_strongest": null, "kinetic_energy_and_motion": "Ba 94%"}, {"frequency_cm-1": 99, "symmetry": "B2", "area_percent_of_strongest": null, "kinetic_energy_and_motion": "Ba 100%"}, {"frequency_cm-1": 100, "symmetry": "E", "area_percent_of_strongest": null, "kinetic_energy_and_motion": "Ba 95%"}, {"frequency_cm-1": 107, "symmetry": "E", "area_percent_of_strongest": null, "kinetic_energy_and_motion": "Ba 97%"}, {"frequency_cm-1": 108, "symmetry": "B2", "area_percent_of_strongest": null, "kinetic_energy_and_motion": "Ba 100%"}, {"frequency_cm-1": 109, "symmetry": "E", "area_percent_of_strongest": null, "kinetic_energy_and_motion": "Ba 92%"}, {"frequency_cm-1": 110, "symmetry": "B2", "area_percent_of_strongest": null, "kinetic_energy_and_motion": "Ba 100%"}, {"frequency_cm-1": 113, "symmetry": "A1", "area_percent_of_strongest": null, "kinetic_energy_and_motion": "Ba 75%"}, {"frequency_cm-1": 115, "symmetry": "B1", "area_percent_of_strongest": null, "kinetic_energy_and_motion": "Ba 81%"}, {"frequency_cm-1": 117, "symmetry": "B1", "area_percent_of_strongest": null, "kinetic_energy_and_motion": "Ba 81%"}, {"frequency_cm-1": 120, "symmetry": "A1", "area_percent_of_strongest": null, "kinetic_energy_and_motion": "Ba 87%"}, {"frequency_cm-1": 125, "symmetry": "B2", "area_percent_of_strongest": null, "kinetic_energy_and_motion": "Ba 100%"}, {"frequency_cm-1": 131, "symmetry": "E", "area_percent_of_strongest": null, "kinetic_energy_and_motion": "Ba 97%"}, {"frequency_cm-1": 147, "symmetry": "A1", "area_percent_of_strongest": null, "kinetic_energy_and_motion": "Ba 97%"}, {"frequency_cm-1": 161, "symmetry": "A1", "area_percent_of_strongest": null, "kinetic_energy_and_motion": "Ba 42%, O 36%, Ti 18%"}, {"frequency_cm-1": 162, "symmetry": "E", "area_percent_of_strongest": null, "kinetic_energy_and_motion": "Zr 43%, Ti 23%, Ba 21%"}, {"frequency_cm-1": 170, "symmetry": "E", "area_percent_of_strongest": null, "kinetic_energy_and_motion": "O 95%"}, {"frequency_cm-1": 172, "symmetry": "E", "area_percent_of_strongest": null, "kinetic_energy_and_motion": "O 39%, Ti 31%, Ba 23%"}, {"frequency_cm-1": 192, "symmetry": "B1", "area_percent_of_strongest": null, "kinetic_energy_and_motion": "O 47%, Ti 36%, Ba 17%"}, {"frequency_cm-1": 197, "symmetry": "A1", "area_percent_of_strongest": null, "kinetic_energy_and_motion": "Zr 35%, O 26%, Ba 21%"}, {"frequency_cm-1": 198, "symmetry": "E", "area_percent_of_strongest": null, "kinetic_energy_and_motion": "O 65%, Ti 25%"}, {"frequency_cm-1": 202, "symmetry": "B1", "area_percent_of_strongest": null, "kinetic_energy_and_motion": "O 46%, Ti 38%, Ba 16%"}, {"frequency_cm-1": 215, "symmetry": "A1", "area_percent_of_strongest": null, "kinetic_energy_and_motion": "Ti 52%, O 35%"}, {"frequency_cm-1": 223, "symmetry": "A1", "area_percent_of_strongest": null, "kinetic_energy_and_motion": "Ti 57%, O 41%"}, {"frequency_cm-1": 225, "symmetry": "A1", "area_percent_of_strongest": null, "kinetic_energy_and_motion": "O 46%, Ti 40%"}, {"frequency_cm-1": 225, "symmetry": "E", "area_percent_of_strongest": null, "kinetic_energy_and_motion": "O 89%"}, {"frequency_cm-1": 230, "symmetry": "E", "area_percent_of_strongest": null, "kinetic_energy_and_motion": "O 91%"}, {"frequency_cm-1": 250, "symmetry": "E", "area_percent_of_strongest": null, "kinetic_energy_and_motion": "O 85%"}, {"frequency_cm-1": 269, "symmetry": "E", "area_percent_of_strongest": null, "kinetic_energy_and_motion": "O 73%, Ti 22%"}, {"frequency_cm-1": 270, "symmetry": "A1", "area_percent_of_strongest": null, "kinetic_energy_and_motion": "Ti 52%, O 40%"}, {"frequency_cm-1": 277, "symmetry": "B1", "area_percent_of_strongest": null, "kinetic_energy_and_motion": "O 98%"}, {"frequency_cm-1": 280, "symmetry": "E", "area_percent_of_strongest": null, "kinetic_energy_and_motion": "O 81%"}, {"frequency_cm-1": 286, "symmetry": "E", "area_percent_of_strongest": null, "kinetic_energy_and_motion": "O 68%, Ti 30%"}, {"frequency_cm-1": 297, "symmetry": "E", "area_percent_of_strongest": null, "kinetic_energy_and_motion": "O 92%"}, {"frequency_cm-1": 300, "symmetry": "E", "area_percent_of_strongest": null, "kinetic_energy_and_motion": "O 94%"}, {"frequency_cm-1": 314, "symmetry": "A1", "area_percent_of_strongest": null, "kinetic_energy_and_motion": "O 51%, Ti 40%"}, {"frequency_cm-1": 316, "symmetry": "B1", "area_percent_of_strongest": null, "kinetic_energy_and_motion": "O 99%"}, {"frequency_cm-1": 320, "symmetry": "B2", "area_percent_of_strongest": null, "kinetic_energy_and_motion": "O 100%"}, {"frequency_cm-1": 325, "symmetry": "E", "area_percent_of_strongest": null, "kinetic_energy_and_motion": "O 98%"}, {"frequency_cm-1": 339, "symmetry": "A1", "area_percent_of_strongest": null, "kinetic_energy_and_motion": "O 60%, Ti 36%"}, {"frequency_cm-1": 340, "symmetry": "E", "area_percent_of_strongest": null, "kinetic_energy_and_motion": "O 95%"}, {"frequency_cm-1": 346, "symmetry": "B2", "area_percent_of_strongest": null, "kinetic_energy_and_motion": "O 100%"}, {"frequency_cm-1": 348, "symmetry": "B1", "area_percent_of_strongest": null, "kinetic_energy_and_motion": "O 81%, Ti 18%"}, {"frequency_cm-1": 354, "symmetry": "B1", "area_percent_of_strongest": null, "kinetic_energy_and_motion": "O 85%"}, {"frequency_cm-1": 357, "symmetry": "B1", "area_percent_of_strongest": null, "kinetic_energy_and_motion": "O 95%; stretches Ti–O"}, {"frequency_cm-1": 362, "symmetry": "A1", "area_percent_of_strongest": null, "kinetic_energy_and_motion": "O 73%, Ti 25%"}, {"frequency_cm-1": 386, "symmetry": "E", "area_percent_of_strongest": null, "kinetic_energy_and_motion": "O 69%, Ti 30%"}, {"frequency_cm-1": 387, "symmetry": "E", "area_percent_of_strongest": null, "kinetic_energy_and_motion": "Ti 57%, O 41%"}, {"frequency_cm-1": 396, "symmetry": "E", "area_percent_of_strongest": null, "kinetic_energy_and_motion": "O 71%, Ti 25%"}, {"frequency_cm-1": 410, "symmetry": "E", "area_percent_of_strongest": null, "kinetic_energy_and_motion": "O 88%"}, {"frequency_cm-1": 420, "symmetry": "E", "area_percent_of_strongest": null, "kinetic_energy_and_motion": "O 87%"}, {"frequency_cm-1": 423, "symmetry": "B1", "area_percent_of_strongest": null, "kinetic_energy_and_motion": "O 96%; stretches Ti–O"}, {"frequency_cm-1": 424, "symmetry": "E", "area_percent_of_strongest": null, "kinetic_energy_and_motion": "O 93%"}, {"frequency_cm-1": 431, "symmetry": "B2", "area_percent_of_strongest": null, "kinetic_energy_and_motion": "O 100%"}, {"frequency_cm-1": 437, "symmetry": "E", "area_percent_of_strongest": null, "kinetic_energy_and_motion": "Ti 61%, O 33%"}, {"frequency_cm-1": 452, "symmetry": "E", "area_percent_of_strongest": null, "kinetic_energy_and_motion": "O 95%; stretches Ti–O"}, {"frequency_cm-1": 466, "symmetry": "A1", "area_percent_of_strongest": null, "kinetic_energy_and_motion": "O 92%; stretches Ti–O"}, {"frequency_cm-1": 469, "symmetry": "B2", "area_percent_of_strongest": null, "kinetic_energy_and_motion": "O 100%"}, {"frequency_cm-1": 481, "symmetry": "A1", "area_percent_of_strongest": null, "kinetic_energy_and_motion": "O 81%, Ti 17%"}, {"frequency_cm-1": 493, "symmetry": "E", "area_percent_of_strongest": null, "kinetic_energy_and_motion": "O 96%; stretches Ti–O"}, {"frequency_cm-1": 494, "symmetry": "A1", "area_percent_of_strongest": null, "kinetic_energy_and_motion": "O 80%, Ti 20%; stretches Ti–O"}, {"frequency_cm-1": 499, "symmetry": "E", "area_percent_of_strongest": null, "kinetic_energy_and_motion": "O 63%, Ti 32%"}, {"frequency_cm-1": 504, "symmetry": "E", "area_percent_of_strongest": null, "kinetic_energy_and_motion": "O 59%, Ti 40%"}, {"frequency_cm-1": 524, "symmetry": "A1", "area_percent_of_strongest": null, "kinetic_energy_and_motion": "O 77%, Ti 23%; stretches Ti–O"}, {"frequency_cm-1": 538, "symmetry": "B1", "area_percent_of_strongest": null, "kinetic_energy_and_motion": "O 80%, Ti 19%; stretches Ti–O"}, {"frequency_cm-1": 547, "symmetry": "A1", "area_percent_of_strongest": null, "kinetic_energy_and_motion": "O 94%; stretches Ti–O"}, {"frequency_cm-1": 562, "symmetry": "A1", "area_percent_of_strongest": null, "kinetic_energy_and_motion": "O 75%, Ti 24%; stretches Ti–O"}, {"frequency_cm-1": 581, "symmetry": "B1", "area_percent_of_strongest": null, "kinetic_energy_and_motion": "O 79%, Ti 21%; stretches Ti–O"}, {"frequency_cm-1": 699, "symmetry": "A1", "area_percent_of_strongest": null, "kinetic_energy_and_motion": "O 95%; stretches Ti–O"}, {"frequency_cm-1": 703, "symmetry": "A1", "area_percent_of_strongest": null, "kinetic_energy_and_motion": "O 97%; stretches Ti–O"}, {"frequency_cm-1": 722, "symmetry": "B1", "area_percent_of_strongest": null, "kinetic_energy_and_motion": "O 91%; stretches Ti–O"}, {"frequency_cm-1": 735, "symmetry": "A1", "area_percent_of_strongest": null, "kinetic_energy_and_motion": "O 96%; stretches Ti–O"}, {"frequency_cm-1": 752, "symmetry": "B1", "area_percent_of_strongest": null, "kinetic_energy_and_motion": "O 95%; stretches Ti–O"}, {"frequency_cm-1": 760, "symmetry": "A1", "area_percent_of_strongest": null, "kinetic_energy_and_motion": "O 83%, Ti 16%; stretches Ti–O"}, {"frequency_cm-1": 801, "symmetry": "A1", "area_percent_of_strongest": null, "kinetic_energy_and_motion": "O 97%; stretches Ti–O"}], "optical_modes_by_where_symmetry_allows_them": {"Raman": "14B1 + 8B2", "Raman and infrared": "23A1 + 33E", "neither Raman nor infrared": "6A2"}, "mean_electronic_permittivity": 5.36}, "ground_state": {"method": "r²SCAN", "program": "dft", "energy_above_hull_meV_per_atom": 5, "magnetic_order": "none"}, "notes_on_the_results": {"notes": ["By the unsettled areas, the line of largest area above 50 cm⁻¹, at 547 cm⁻¹ and of symmetry A1, has an efficiency of 488 × 10⁻⁹ per cm and steradian, and 21% of the area of all the transverse lines above 50 cm⁻¹. Together, they have 2358 × 10⁻⁹ per cm and steradian.", "No strongest line or area counts as a value, since the structure is unstable as calculated.", "In the vibration at 547 cm⁻¹, with the largest move of an atom taken as 0.1 Å, the first-order changes of length include −0.02 to +0.12 Å for Ti–O (1.81 to 2.09 Å long, and changing most at 1.82), −0.06 to +0.02 Å for Zr–O (2.03 to 2.22 Å long, and changing most at 2.22) and −0.02 to +0.02 Å for Ba–O (2.78 to 2.97 Å long, and changing most at 2.94).", "With a least direct gap of only 2.25 eV in r²SCAN, the Raman strengths are rough, and in our test a gap of 1.2 eV gave ZnO the wrong strongest line. They grow fast as a gap narrows, so any error in the gap shows in them, and a laser of 2.33 eV that is near the real gap, or above it, gives other strengths, by resonance.", "An imaginary frequency means that in r²SCAN the crystal would distort along that vibration. Moving the atoms along the vibration at 181i cm⁻¹ would lower the space group to Cm, or further, depending on how its components are combined.", "Its harmonic spectrum, by frozen waves, has a mode of 181i cm⁻¹ at Γ, so the crystal may distort at 0 K, and all of this is for the undistorted structure."]}, "run_times": {"this_property": ["r²SCAN DFPT Γ-point phonons, permittivity and Born charges with their ground state (40 atoms, 32 k-points, further k-points of its own for the field's response): 3.7 min on 16 vCPUs (AMD EPYC).", "r²SCAN DFPT Raman tensors and χ⁽²⁾ with their ground state (40 atoms, 3×3×3 k-mesh, further k-points of its own for the field's response): 4.2 min on 16 vCPUs (AMD EPYC).", "Together these used 2.1 vCPU-hours."]}}